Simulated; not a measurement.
{"formula": "TlMgPO4·6H2O", "space_group": "Pmn2_1", "property": "spin–orbit splittings at the band edges", "method": {"name": "r²SCAN with spin–orbit coupling", "program": "dft", "known_error": "In our tests on 11 semiconductors with no atom heavier than tellurium, r²SCAN's split-off energies were typically 5% under the measured ones (in Carrier and Wei, arXiv:cond-mat/0403409), while its gaps are usually too narrow, and its spin splittings have had only one test against measurement (Sakano et al., arXiv:1205.3005)."}, "notes": ["The bands, and so the gap, were made self-consistent with spin–orbit coupling, with no atom moved.", "The ground state's gap with the coupling is from another run, whose band edges were sought in another way.", "Coordinates of k are in the reciprocal axes of the conventional cell.", "The remaining notes are on the crystal's structure and ground state.", "The gap in r²SCAN+rVV10 is typically 20 to 30% too narrow, by our tests.", "With spin–orbit coupling a gap in r²SCAN+rVV10 is usually too narrow, so it needn't be nearer the real one than the gap without."], "values": {"r²SCAN_gap_without_the_coupling_eV": 5.13, "r²SCAN_gap_with_the_coupling_eV": 4.72, "valence_top_at": "near k = (0.33, 0.5, 0)", "conduction_bottom_at": "Γ", "valence_spin_splitting_meV": 2, "conduction_spin_splitting_meV": 0, "conduction_spin_splitting_coefficient_α_eV_Å": "under 0.05"}, "structure": {"cell": {"a": 6.764, "b": 6.088, "c": 11.146}, "sites": [["Tl", "2a", 0, 0.1332, 0.0083], ["Mg", "2a", 0, 0.1143, 0.3539], ["H", "2a", 0, 0.6634, 0.3849], ["H", "2a", 0, 0.7681, 0.5161], ["H", "4b", 0.1184, 0.4936, 0.2344], ["H", "4b", 0.1748, 0.6834, 0.9226], ["H", "4b", 0.1758, 0.8903, 0.706], ["H", "4b", 0.2052, 0.2906, 0.5444], ["H", "4b", 0.2474, 0.1379, 0.7208], ["P", "2a", 0, 0.5111, 0.7211], ["O", "2a", 0, 0.4304, 0.2755], ["O", "2a", 0, 0.5401, 0.8579], ["O", "2a", 0, 0.7398, 0.6596], ["O", "2a", 0, 0.8026, 0.4286], ["O", "4b", 0.1872, 0.3868, 0.6805], ["O", "4b", 0.2103, 0.0168, 0.2322], ["O", "4b", 0.2279, 0.2202, 0.4649]], "relaxed_in": "r²SCAN+rVV10", "starting_structure": "a calculated one from the Materials Project"}, "ground_state": {"method": "r²SCAN+rVV10", "program": "dft", "energy_above_hull_meV_per_atom": 0, "magnetic_order": "none"}, "notes_on_the_results": {"notes": ["Without the coupling, neither edge is a threefold level that lies clear of the other bands, so no split-off energy is given.", "Spins at the valence edge: the band's two branches lie 1.7 meV apart. The edge lies 0.155 Å⁻¹ from the zone-boundary point k = (0.5, 0.5, 0), where time reversal makes them meet, and 15 meV higher than the band there. That is more than the splitting, so the edge has been moved by something else, and no linear coefficient describes it.", "Spins at the conduction edge: the band's two branches lie within 1 meV of each other. Near Γ they have no splitting that is linear in k, or one with a coefficient under 0.05 eV Å. The fit gives about 0.016, which is too small to be resolved here."]}, "run_times": {"this_property": ["r²SCAN single point (50 atoms, 24 k-points): 25 s on 4 vCPUs (AMD EPYC).", "r²SCAN single point (50 atoms, 90 k-points): 20 s on 16 vCPUs (AMD EPYC).", "r²SCAN single point with band energies, 2 runs (50 atoms, 24 k-points): 15 s (bands at 25 k-points) and 37 s (bands at 58 k-points) on 16 vCPUs (AMD EPYC).", "r²SCAN+SOC single point with band energies (50 atoms, 24 k-points, with a search for the band edges over many further k-points): 2.3 min on 16 vCPUs (AMD EPYC).", "Together these used 58 vCPU-minutes."]}}